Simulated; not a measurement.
{"formula": "ZrGeO4", "space_group": "I4_1/a", "property": "relaxed structure and ground state", "method": {"name": "BLYP", "program": "dft", "in_general": "The crystal is relaxed with density functional theory in a plane-wave PAW code, using BLYP, a GGA functional, with spin. DFT starts from a learned potential's guess (PET-MAD or PET-OMat) where that lies near the starting structure, and from the starting structure too where the guess goes far. A few collinear magnetic orders are tried wherever a moment survives, and the relaxation keeps the starting symmetry unless such an order lowers it. All this is at 0 K, for perfectly ordered crystals, without zero-point energy, spin–orbit coupling, a Hubbard U or long-range dispersion forces."}, "structure": {"origin_choice": 2, "cell": {"a": 4.952, "c": 10.846}, "sites": [["Zr", "4a", 0, 0.25, 0.125], ["Ge", "4b", 0, 0.25, 0.625], ["O", "16f", 0.1737, 0.0182, 0.2948]], "relaxed_in": "BLYP", "starting_structure": "a measured one from the Crystallography Open Database", "before_relaxation": {"space_group": "I4_1/a", "origin_choice": 2, "cell": {"a": 4.866, "c": 10.55}, "sites": [["Zr", "4a", 0, 0.25, 0.125], ["Ge", "4b", 0, 0.25, 0.625], ["O", "16f", 0.1726, 0.0164, 0.2928]]}}, "values": {"volume_Å3_per_atom": 11.08, "density_g_per_cm3": 5.69, "formation_energy_eV_per_atom": -2.56, "band_gap_eV": 3.66, "least_direct_gap_eV": 3.79, "magnetic_order": "none"}, "measured": ["Measured at an unlisted temperature: a = 4.866 Å and c = 10.550 Å (Ennaciri et al., Materials Research Bulletin 19, 793, 1984; COD 1542115). The relaxed volume is 6.5% larger. In the measured cell, the relaxed fractional coordinates put every atom within 0.03 Å of its measured place."], "notes_on_the_results": {"notes": ["Relaxed ZrGeO₄: space group I4_1/a, 12 atoms in the primitive cell, 11.08 Å³ per atom, 5.69 g/cm³", "Neighbours: Zr has 8 O (4 at 2.16 and 4 at 2.33 Å) [ZrO₈ triangular dodecahedron]. Ge has 4 O at 1.81 Å [GeO₄ tetrahedron, angles 103 to 122°]. O has 1 Ge at 1.81 Å and 2 Zr at 2.16 and 2.33 Å. The shortest Zr–Ge distance is 3.50 Å, Zr–Zr 3.67 Å and Ge–Ge 3.67 Å.", "Formation energy: −2.560 eV per atom, from hcp Zr (space group P6_3/mmc), Ge (space group Fd-3m) and O₂ molecules.", "Magnetism: no moments survive from a start with parallel spins.", "Band gap (BLYP): 3.66 eV, indirect, from Γ to a point near k = (0.55, 0.13, 0.03). The least direct gap is 3.79 eV, at a point near k = (0.58, 0.1, 0.03). Here k is in the reciprocal axes of the conventional cell."]}, "run_times": {"this_calculation": ["BLYP single point, 2 runs (12 atoms): 9 s (75 k-points, spin-polarised) and 21 s (288 k-points) on 4 vCPUs (Intel Xeon).", "BLYP relaxation (12 atoms, 75 k-points, 7 steps): 18 s on 4 vCPUs (Intel Xeon).", "BLYP single point with band energies, 3 runs (12 atoms, 75 k-points): from 7 s (bands at 19 k-points) to 18 s (bands at 81 k-points) on 4 vCPUs (Intel Xeon), summing to 34 s.", "Together these used 5.5 vCPU-minutes."]}}